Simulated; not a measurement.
{"formula": "Zr4AgAuN2", "space_group": "Amm2", "property": "relaxed structure and formation energy", "method": {"name": "r²SCAN", "program": "our DFT code", "known_error": "On compounds other than oxides and halides in our tests, it missed measured formation enthalpies by 0.06 eV per atom and volumes by 1.6% on average. Its competing phases and elements may have used any of our builds. Put on one zero, their energies agreed within 0.13 meV per atom in nine of ten, but about one magnetic run in fifty ended in another state."}, "notes": ["A learned potential took the relaxation's first steps, and DFT finished it. No distortion of lower symmetry was looked for, except any that an order of spins or orbitals brings, so the crystal may be unstable against one.", "The values with spin–orbit coupling rest on a further run, with no atom moved. All the others leave it out. In our tests on six compounds, our DFT code and VASP differed by 0.01 eV per atom on average in the coupling's effect on the formation energy.", "The hull is built from a list of measured and predicted phases of these elements, in the same method. Most of those were relaxed by a learned potential and then loosely by DFT, which in a few left the potential's cell as it was.", "In our tests the cohesive energies of 22 transition metals missed by 0.4 eV per atom on average, and a compound carries its elements' errors in proportion.", "The states at the Fermi level are averaged over about 0.1 eV.", "A label such as Zr1 counts that element's sites, in the structure's order.", "Our list of phases has no other structure of this formula, so none was compared."], "structure": {"cell": {"a": 4.579, "b": 3.259, "c": 17.264}, "sites": [["Zr", "2a", 0, 0, 0], ["Zr", "2a", 0, 0, 0.1797], ["Zr", "2b", 0.5, 0, 0.3945], ["Zr", "2b", 0.5, 0, 0.5753], ["Ag", "2a", 0, 0, 0.8321], ["Au", "2b", 0.5, 0, 0.7431], ["N", "2a", 0, 0, 0.59], ["N", "2b", 0.5, 0, 0.9842]], "relaxed_in": "r²SCAN", "before_relaxation": {"source": "a calculated one from the Open Quantum Materials Database", "space_group": "Amm2", "cell": {"a": 4.61, "b": 3.265, "c": 17.378}, "sites": [["Zr", "2a", 0, 0, 0], ["Zr", "2a", 0, 0, 0.1794], ["Zr", "2b", 0.5, 0, 0.3942], ["Zr", "2b", 0.5, 0, 0.5745], ["Ag", "2a", 0, 0, 0.8323], ["Au", "2b", 0.5, 0, 0.7421], ["N", "2a", 0, 0, 0.5895], ["N", "2b", 0.5, 0, 0.9841]]}}, "values": {"formation_energy_eV_per_atom": -1.19, "energy_above_hull_meV_per_atom": 17, "cohesive_energy_eV_per_atom": 6.02, "band_gap_eV": 0.0, "states_at_fermi_level_per_eV_per_atom": 0.29, "unenhanced_sommerfeld_coefficient_mJ_per_K2_per_mol_of_atoms": 0.69, "density_g_per_cm3": 8.99, "volume_Å3_per_atom": 16.1, "magnetic_order": "none", "formation_energy_with_spin_orbit_eV_per_atom": -1.202, "band_gap_with_spin_orbit_eV": 0.0, "states_at_fermi_level_with_spin_orbit_per_eV_per_atom": 0.28, "dimensions_of_bonding": 3, "is_polar": true, "nearest_neighbours_Å": {"Zr–N": 2.25, "Ag–Au": 2.76}, "neighbours": {"Zr1": "4 N (2 at 2.25 and 2 at 2.31 Å), 1 Ag at 2.90 Å and 11 Zr (5 at 3.10, 2 at 3.26 and 4 at 3.35 Å)", "Zr2": "2 N at 2.25 Å (93° apart), 4 Au at 3.02 Å, 2 Ag at 3.09 Å and 7 Zr (1 at 3.10, 2 at 3.26 and 4 at 3.34 Å)", "Zr3": "2 N at 2.25 Å (93° apart), 4 Ag at 3.01 Å, 2 Au at 3.08 Å and 7 Zr (1 at 3.12, 2 at 3.26 and 4 at 3.35 Å)", "Zr4": "4 N (2 at 2.27 and 2 at 2.30 Å), 1 Au at 2.90 Å and 11 Zr at 3.10 to 3.34 Å", "Ag": "2 Au at 2.76 Å, 7 Zr (1 at 2.90, 4 at 3.01 and 2 at 3.09 Å) and 2 Ag at 3.26 Å", "Au": "2 Ag at 2.76 Å, 7 Zr (1 at 2.90, 4 at 3.02 and 2 at 3.08 Å) and 2 Au at 3.26 Å", "N1 and N2": "6 Zr at 2.25 to 2.31 Å [NZr₆ octahedron, angles 85 to 95°]"}, "lowest_mixture_of_other_formulas": [{"formula": "Zr3AuN", "space_group": "Cmcm", "share_of_atoms": 0.625, "formation_energy_eV_per_atom": -1.151, "structure_is_from": "Alexandria"}, {"formula": "ZrN", "space_group": "P6_3/mmc", "share_of_atoms": 0.25, "formation_energy_eV_per_atom": -1.953, "structure_is_from": "our own calculations"}, {"formula": "Ag", "share_of_atoms": 0.125}], "energy_above_that_mixture_meV_per_atom": 17}, "notes_on_the_results": {"notes": ["Through their 4 N, Zr1 and Zr4 each share edges with 5 Zr, and corners with 10 Zr (Zr–N–Zr 92 to 180°). Through their 2 N, Zr2 and Zr3 each share an edge with 1 Zr, and corners with 8 Zr (Zr–N–Zr 93 to 180°). That count leaves out Ag and Au.", "The formation energy is relative to ω-Zr (lower in r²SCAN than its usual form), fcc Ag, fcc Au and N₂ molecules.", "The ZrN in the mixture lies 16 meV per atom below a measured form, which is in space group Fm-3m (COD 1538058).", "No lower state came from starting with parallel or opposed spins.", "Its electrons could fill whole bands, but these overlap the next by at least 0.75 eV."]}, "run_times": {"relaxation_and_ground_state": ["The learned potential PET-MAD, first guess at the structure, which DFT may not use (8 atoms): 11 s on 4 vCPUs (Intel Xeon).", "Our DFT code, r²SCAN single point, 9 runs (8 atoms): from 13 s (320 k-points, light settings) to 37 s (825 k-points) on 4 vCPUs (AMD EPYC), summing to 3.5 min.", "Our DFT code, r²SCAN single point, 4 runs (16 atoms, spin-polarised, light settings): from 23 s (168 k-points) to 55 s (192 k-points) on 16 vCPUs (AMD EPYC), summing to 2.1 min.", "Our DFT code, r²SCAN relaxation, 2 runs (8 atoms): 11 s (336 k-points, 6 steps) and 17 s (825 k-points, 4 steps) on 16 vCPUs (AMD EPYC).", "Our DFT code, r²SCAN single point with band energies (8 atoms, 384 k-points, bands at 292 k-points): 14 s on 16 vCPUs (AMD EPYC).", "Our DFT code, r²SCAN single point with density of states (8 atoms, 189 k-points, 1,512-point k-mesh for the density of states): 12 s on 16 vCPUs (AMD EPYC).", "Our DFT code, r²SCAN+SOC single point with density of states (8 atoms, 189 k-points, 1,512-point k-mesh for the density of states): 33 s on 16 vCPUs (AMD EPYC).", "Together these used 72 vCPU-minutes."]}}